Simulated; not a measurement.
{"formula": "SrVTeO6", "space_group": "P312", "property": "Bader charges", "method": {"name": "r²SCAN, with Bader's analysis of the density", "program": "our DFT code", "known_error": "In our tests on over 100 crystals, our DFT code's and VASP's mean charges of an element differed by 0.01 e in the median, and by about 0.3 e at most, in perchlorates, where our DFT code's match a calculation with all the electrons."}, "notes": ["A Bader charge is not an oxidation state: in a salt it's usually smaller, and in an alloy it also counts how the atoms share the space.", "Our own script averages the atoms' charges, and gives any maximum of the density on a bond between two like atoms of a non-metal or metalloid to those atoms.", "The values leave out spin–orbit coupling.", "The remaining notes are on the crystal's structure and ground state.", "r²SCAN can choose the wrong magnetic order, or give one to a crystal that really has none."], "caution": "The crystal's structure or ground state is in some doubt; see the notes after the results.", "structure": {"cell": {"a": 5.165, "c": 5.351}, "sites": [["Sr", "1a", 0, 0, 0], ["V", "1d", "1/3", "2/3", 0.5], ["Te", "1f", "2/3", "1/3", 0.5], ["O", "6l", 0.388, 0.0004, 0.7026]], "relaxed_in": "r²SCAN", "starting_structure": "a calculated one, made by putting other elements into a structure from the Materials Project or the Crystallography Open Database and relaxing it with the learned potential PET-OMat"}, "values": {"mean_charges_e": {"Sr": 1.72, "V": 2.21, "Te": 3.4, "O": -1.22}, "mean_basin_volumes_Å3": {"Sr": 17.8, "V": 6.9, "Te": 8.7, "O": 15.0}}, "ground_state": {"method": "r²SCAN", "program": "our DFT code", "energy_above_hull_meV_per_atom": 22, "magnetic_order": "antiferromagnetic"}, "notes_on_the_results": {"notes": ["The remaining notes are on the crystal's structure and ground state.", "Without a U, the gap in r²SCAN of a compound with moments on an open d shell can be several times too narrow."]}, "run_times": {"this_property": ["Our DFT code, r²SCAN single point with Bader charges (18 atoms, 256 k-points, spin-polarised): 42 s on 16 vCPUs (AMD EPYC)."]}}